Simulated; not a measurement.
{"material": "amorphous Sb₁₉Ge₁₂Se₆₉", "nominal_atomic_percent": {"Ge": 12.0, "Sb": 19.0, "Se": 69.0}, "how_its_cells_were_made": "A learned potential (a NEP) cooled 6 melts of about 100 atoms (starting temperature 1200 K) at 0.7 K/ps, under 0.3 GPa, and another, PET-MAD, annealed them. VASP, in r²SCAN+rVV10 without spin, then relaxed each glass's atoms and volume at 0 K. The melts were cooled under a load, which was chosen to bring six trial glasses near their measured densities. So fast a quench leaves more disorder than a real glass has, and the composition may really crystallise or unmix.", "cell": "Number 2 of 6. One cell's values scatter about the glass's.", "atoms_in_the_cell": {"Ge": 12, "Sb": 20, "Se": 71}, "structure": {"method": "A learned potential's quench, last relaxed in r²SCAN+rVV10 by our DFT code.", "cubic_cell_side_angstrom": 14.629, "positions_angstrom": {"Ge": [[12.56, 6.92, 3.89], [6.55, 1.25, 9.84], [9.5, 8.01, 5.58], [1.88, 13.42, 0.22], [9.31, 8.03, 9.35], [11.08, 5.21, 11.01], [6.72, 8.5, 13.49], [11.37, 3.41, 13.49], [10.58, 14.18, 4.53], [3.76, 8.95, 6.67], [1.95, 2.13, 1.54], [1.04, 1.11, 4.9]], "Sb": [[12.64, 10.13, 11.87], [4.28, 5.24, 4.94], [5.41, 1.14, 13.11], [8.74, 5.28, 3.02], [1.86, 6.05, 10.5], [4.31, 11.2, 13.79], [1.07, 6.25, 3.58], [0.5, 9.55, 0.13], [3.71, 2.51, 7.4], [9.72, 11.02, 7.42], [3.2, 12.64, 6.04], [0.74, 10.46, 9.06], [9.93, 1.61, 1.62], [5.87, 2.7, 2.19], [13.59, 5.72, 8.12], [7.75, 11.12, 1.13], [5.95, 6.49, 10.93], [10.12, 0.23, 8.69], [13.42, 13.15, 6.54], [6.97, 14.53, 5.82]], "Se": [[5.11, 0.32, 8.18], [11.19, 3.88, 1.15], [8.62, 10.23, 9.72], [2.74, 7.89, 2.4], [3.39, 1.4, 5.02], [12.54, 12.52, 9.79], [5.65, 9.02, 11.43], [5.53, 12.59, 4.92], [10.75, 8.44, 3.6], [7.16, 2.53, 14.55], [0.28, 2.6, 3.18], [3.7, 11.75, 8.52], [7.12, 6.2, 13.24], [9.75, 12.89, 0.67], [8.44, 13.8, 3.64], [12.59, 8.51, 14.02], [0.54, 2.2, 14.2], [11.31, 4.52, 8.76], [11.94, 0.73, 3.02], [9.51, 3.74, 12.04], [12.9, 4.94, 12.53], [0.13, 1.78, 7.04], [11.76, 10.59, 0.5], [5.82, 3.64, 6.33], [2.98, 10.31, 4.89], [13.42, 11.81, 1.72], [3.57, 3.78, 1.27], [13.71, 6.32, 1.89], [14.14, 13.71, 0.51], [2.67, 6.56, 0.42], [2.41, 5.19, 6.87], [5.37, 7.42, 5.82], [10.08, 12.85, 12.94], [8.7, 9.78, 13.74], [7.66, 6.4, 8.93], [13.65, 8.63, 10.0], [14.32, 10.76, 6.72], [13.81, 4.3, 5.89], [0.34, 4.16, 9.66], [11.94, 1.11, 13.36], [8.0, 13.09, 7.79], [14.32, 7.93, 5.07], [8.61, 2.77, 3.63], [10.79, 1.1, 6.31], [2.81, 4.69, 12.55], [10.47, 7.48, 11.33], [2.85, 13.52, 12.74], [9.81, 0.45, 12.35], [0.32, 13.55, 4.41], [3.07, 0.08, 1.86], [8.45, 5.89, 5.55], [11.71, 5.0, 5.09], [11.55, 12.08, 4.98], [5.46, 9.16, 0.74], [5.34, 2.86, 11.07], [2.17, 2.41, 12.5], [1.89, 8.31, 8.07], [8.44, 2.24, 8.8], [6.91, 14.24, 11.53], [13.71, 14.48, 10.15], [6.17, 5.29, 2.46], [0.29, 11.09, 12.66], [12.45, 1.74, 9.5], [10.92, 8.13, 7.52], [1.06, 14.61, 8.32], [6.06, 12.85, 0.13], [8.06, 9.86, 5.75], [2.19, 8.19, 13.35], [5.29, 10.12, 8.05], [2.57, 11.31, 1.15], [3.83, 5.45, 8.8]]}}, "density": {"method": "The volume that VASP's r²SCAN+rVV10 gave after the learned potential's quench.", "known_error": "It was about 4% under the measured density in 32 chalcogenide glasses and films.", "g_per_cm3": 4.73}, "thermal_conductivity": {"method": "Calculated by the harmonic theory of Allen and Feldman, in r²SCAN+rVV10 without spin, by our plane-wave PAW DFT code. That relaxed the cell's atoms again at its volume, to 0.003 eV/Å, and found its force constants by perturbation theory, at 300 eV and Γ. They were interpolated to 4×4×4 wavevectors, with the long-ranged forces of the Born charges. A mode's diffusivity sums its couplings to the others by the heat flux, and we gave that sum's delta function a Gaussian's standard deviation of 0.35 meV, which is four spacings of the lower half of the modes. The modes have Bose–Einstein statistics, and the structure is frozen at every temperature. Anharmonicity, the long free paths of sound waves, any electrons' heat and a film's interfaces are left out.", "known_error": "It usually reads low, and it failed its check on changes. For about 35 chalcogenide glasses and films at room temperature, it gave a median of about 0.75 of the measured value, and 0.6 to 1.15 for eight in ten. Most bulk selenides read about 0.7, as did Ge₂Sb₂Te₅, the best-measured film, while one laboratory's films and two Te-rich glasses mostly read high. It followed the changes among bulk Ge–Ga–Se glasses, but among like tellurides it did worse than assuming none. Other temperatures are unchecked, and many such glasses soften or crystallise below 600 K.", "at_300_k_w_per_m_k": 0.154, "along_x_y_and_z_at_300_k_w_per_m_k": [0.156, 0.163, 0.145], "by_temperature_w_per_m_k": {"100 K": 0.14, "150 K": 0.148, "200 K": 0.152, "250 K": 0.153, "300 K": 0.154, "400 K": 0.155, "500 K": 0.156, "600 K": 0.156}}, "dielectric_response": {"method": "Perturbation theory in r²SCAN+rVV10 by our DFT code, on one shifted k-point, with the ions' part from the harmonic modes at Γ. One soft mode can dominate that part in a cell.", "known_error": "These weren't checked against measurements, and defect levels in a quenched cell's gap can inflate them. In 99 chalcogenide cells the electronic constant was a median 6% above that of a method in VASP, and the static one 9%. In this cell, the program warned that the k-points may be too few for this response.", "electronic_dielectric_constant": 8.55, "static_dielectric_constant": 16.5, "mean_born_charges_e": {"Ge": 2.59, "Sb": 3.0, "Se": -1.28}}, "run_times": ["r²SCAN+rVV10 relaxation, perturbation theory with a field and Allen–Feldman sums in our DFT code (103 atoms): 1,438 s on 16 vCPUs (AMD EPYC)."]}